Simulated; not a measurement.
{"formula": "HfTeS4", "space_group": "P2/m", "property": "orbital make-up of the electronic states", "method": {"name": "r²SCAN+rVV10, with Löwdin's projections of the states", "program": "our DFT code", "known_error": "In our tests on 61 crystals, our DFT code and VASP agreed within 0.05 eV on a centre and 1 point on a share nine times in ten, but another choice of orbitals often changes a share by 10 to 60% of itself, and typically moves a centre by 0.1 eV, or by 0.3 for an early metal's d and 0.7 for a metal's p."}, "notes": ["Our DFT code projects the states on free atoms' orbitals, made orthogonal by Löwdin's method, and our own script averages over energy, so counts and shares are approximate.", "A shell's centre is the mean energy of the middle 80% of its filled states, over all its element's atoms, and its marks are the means around their 10% and 90% points. Its count includes its share of the bonds, so a formally empty shell has one too.", "Energies are from the valence-band top, and states are counted down to −17 eV. A shell may have gaps between its marks, so its centre is a mean and needn't be a level. Weight in a distant band can pull a mark far out, and the centre too.", "The shares of the highest filled and the lowest empty state are means over any states that are degenerate with them. Those within 0.3 eV can differ, since a flatter band nearby can outweigh that state.", "The rest of the states lies in shells that aren't named, such as most elements' outer s, or in no orbital, as between the atoms. Most metals' empty p shells aren't projected on, so their neighbours' counts and shares take in part of that weight.", "These states are calculated without spin–orbit coupling, which would split Hf 5d and Te 5p.", "The remaining notes are on the crystal's structure and ground state.", "The gap in r²SCAN+rVV10 is typically 20 to 30% too narrow, by our tests."], "values": {"filled_shells": {"Hf 5d": {"electrons_per_atom": 2.6, "centre_eV": null, "lower_mark_eV": null, "upper_mark_eV": -1.4}, "Te 5s": {"electrons_per_atom": 2.0, "centre_eV": -11.39, "lower_mark_eV": -15.4, "upper_mark_eV": -1.5}, "Te 5p": {"electrons_per_atom": 2.9, "centre_eV": null, "lower_mark_eV": null, "upper_mark_eV": -3.5}, "S 3p": {"electrons_per_atom": 4.6, "centre_eV": -2.83, "lower_mark_eV": -5.3, "upper_mark_eV": -1.1}}, "shares_within_0.3_eV_of_the_valence_band_top_percent": {"S 3p": 75, "Te 5s": 15, "Hf 5d": 6, "Te 5p": 1, "the rest": 2}, "shares_within_0.3_eV_of_the_conduction_band_bottom_percent": {"Hf 5d": 37, "Te 5p": 31, "S 3p": 21, "the rest": 11}, "shares_of_the_highest_filled_state_percent": {"S 3p": 84, "Te 5s": 15, "the rest": 1}, "shares_of_the_lowest_empty_state_percent": {"Te 5p": 41, "Hf 5d": 33, "S 3p": 15, "the rest": 11}}, "structure": {"cell": {"a": 6.539, "b": 3.701, "c": 5.867, "beta": 90.68}, "sites": [["Hf", "1a", 0, 0, 0], ["Te", "1e", 0.5, 0.5, 0], ["S", "2m", 0.3213, 0, 0.2512], ["S", "2n", 0.1575, 0.5, 0.7565]], "relaxed_in": "r²SCAN+rVV10", "starting_structure": "a calculated one from the Alexandria database"}, "ground_state": {"method": "r²SCAN+rVV10", "program": "our DFT code", "energy_above_hull_meV_per_atom": 72, "magnetic_order": "none"}, "notes_on_the_results": {"notes": ["Part of Hf 5d lies far down, among the s bands, which pull its lower mark down to −12.4 eV, and can pull its centre too, which comes out at −4.14 eV, so neither is given as a value.", "Part of Te 5p lies far down, among the s bands, which pull its lower mark down to −13.0 eV, and can pull its centre too, which comes out at −5.94 eV, so neither is given as a value."]}, "run_times": {"this_property": ["Our DFT code, r²SCAN+rVV10 single point with density of states (6 atoms, 140 k-points, 1,350-point k-mesh for the density of states): 14 s on 16 vCPUs (AMD EPYC)."]}}